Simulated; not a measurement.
{"formula": "Ca5ZnO6", "space_group": "C2/m", "property": "point defect", "of": {"defect": "interstitial Ca"}, "method": {"name": "r²SCAN supercell at one k-point, searched from several starting structures in PBEsol, corrected for its size, and set against HSE06's band edges", "program": "VASP 6.6.1, with our DFT code for the band edges and the permittivity, and pydefect 0.10.1 for the correction"}, "notes": ["Charges from +2 to 0 were calculated, in a supercell of 72 atoms whose images lie 10.0 Å apart. There, at one mean-value k-point, away from Γ, VASP relaxed seven defect structures with PBEsol, and then, with r²SCAN, the best at each charge that the defect held. A relaxation stops, often at its first step in the second functional, once it is predicted to gain under 4 meV more in the first or 8 meV in the second, and that gain is counted. One that runs out of steps may have up to 50 meV left. The size correction (after Kumagai and Oba) uses a static permittivity of 27 to 72 by axis.", "The remaining notes are on the crystal's structure and ground state.", "The gap in r²SCAN is typically 20 to 30% too narrow, by our tests."], "caution": "Some of these results are doubtful; see the notes after them.", "structure": {"cell": {"a": 5.769, "b": 10.009, "c": 5.758, "beta": 109.37}, "sites": [["Ca", "2a", 0, 0, 0], ["Ca", "4g", 0, 0.3361, 0], ["Ca", "4h", 0, 0.1672, 0.5], ["Zn", "2d", 0, 0.5, 0.5], ["O", "4i", 0.2589, 0, 0.7417], ["O", "8j", 0.2444, 0.3381, 0.7465]], "relaxed_in": "r²SCAN", "starting_structure": "a calculated one from the Alexandria database"}, "values": {"host_band_gap_eV": 5.14, "stable_charges": [2, 1], "further_charges_may_be_stable": true, "transition_levels": [{"charges": "+2/+1", "above_valence_band_eV": null, "below_conduction_band_eV": null}], "formation_energy_with_fermi_level_at_valence_band_top_eV": {"+2": -2.07, "+1": null}, "formation_energy_with_fermi_level_in_mid_gap_eV": 3.07, "growth_for_these_energies": {"favours_the_defect": "most", "chemical_potentials_from_elements_at_0_K_eV": {"Ca": -3.17}, "in_equilibrium_with": ["the phases into which the crystal would decompose, in its place", "elemental Zn", "solid CaO from the Materials Project", "solid ZnO from the Materials Project"]}, "opposite_growth": {"chemical_potentials_from_elements_at_0_K_eV": {"Ca": -5.34}, "in_equilibrium_with": ["the phases into which the crystal would decompose, in its place", "O₂ gas at 1000 K and 1 bar", "solid CaO from the Materials Project"], "adds_to_formation_energy_eV": 2.17}, "unpaired_electrons": {"+2": 0, "+1": 1}}, "ground_state": {"method": "r²SCAN", "program": "our DFT code", "energy_above_hull_meV_per_atom": 58, "magnetic_order": "none"}, "notes_on_the_results": {"notes": ["Aligned by the mean electrostatic potential, HSE06's valence-band top lies 0.73 eV below r²SCAN's, and its conduction-band bottom 0.24 eV above r²SCAN's, whose gap is 4.17 eV with the supercell's settings. Unless it is said below, a deep level stays put while those edges move, so its depth changes by that edge's shift.", "It isn't known whether the defect can turn negative.", "At a charge of +2, it has 6 O at 2.23 to 2.56 Å and 1 Zn at 2.43 Å, and one Zn atom has moved 2.1 Å away from it. At a charge of +1 the defect has the localised electron. 36% of its orbital is on one Zn, with 12% on one Ca and 28% in all on three O nearby. The Zn's 4 bonds to O, of 1.91 to 1.96 Å, lengthen by between 0.04 and 1.23 Å. The Zn moves 1.22 Å relative to those neighbours.", "These energies put the crystal 58 meV per atom above its competing phases of other formulas, so it is taken as level with them, which narrows the chemical potentials' range or fixes them. From its element at 0 K, whatever else that would form, it costs 3.16 eV less.", "The following capture's numbers are only for information, and aren't settled, since the energy of one of its two charges isn't. At a charge of +1 the defect can capture a hole from the valence-band top, which frees 3.91 eV. The atoms then move, by 12.9 amu^½ Å in mass-weighted distance, and give 1.49 eV to phonons, so the emission peaks at 2.42 eV. Of that relaxation, 0.26 eV is the correction for the cell's size, mostly for the ions' polarisation beyond it. The motion and its forces are only those within the cell. By the forces that set off that motion, the phonons' mean energy is 43 meV, and so the Huang–Rhys factor is 35. That makes the band 0.60 eV wide at half its height in the cold, and 0.72 eV at 300 K. The two states' parabolas cross 0.98 eV up, which is the classical barrier to capture without light. Any error in HSE06's gap passes into these energies.", "These further numbers aren't settled. By r²SCAN's own states, at +2, +1 and 0, without the trapped one, (+1/0) lies 0.12 eV inside the conduction band.", "At a charge of +1 the electron is loosely trapped. In our tests such ones came out up to 1.1 eV deeper than in HSE06, so that charge's energy and levels aren't settled. Whether a charge more negative than +1 is stable isn't known, since that turns on an energy that this method can't give.", "These numbers aren't settled, and are only for information. With the Fermi level at the valence-band top, the formation energy came out at 1.84 eV at a charge of +1 and 6.98 eV or less at 0. A bound isn't a run's energy, but that of the next charge with a weakly bound carrier added. A localised carrier's energy is from an orbital of the distorted cell without it, and moves with its band edge from r²SCAN to HSE06. Counted from the valence-band top, the runs put the level (+2/+1) at 3.91 eV.", "O₂ is taken as no richer than at 1000 K and 1 bar, and all else is at 0 K. With the Fermi level less than 1.04 eV above the valence-band top its energy is below zero, so it would form until it had pushed the Fermi level back. No growth is in equilibrium with so unstable a crystal. Its own atoms' chemical potentials are on average 0.06 eV higher than those that are used, and one element's may be many times that, which would shift the formation energies, but not the levels.", "Only its likeliest places were calculated, so a lower one may have been missed. At a charge of +2 it has pushed one Zn so far that it may have taken that atom's site, and left that atom as the interstitial. The two may then cost less apart. Only the nearest neighbours are listed, so longer bonds may be left out. HSE06 often makes so wide a gap too narrow, by a few tenths of an eV or, in the widest, by over 2 eV, so levels may lie further from one edge or both than is given, and one just inside the true gap may be missed. The edges' error also passes into the formation energies of charged states, and of those with a shallow or localised carrier."], "on_the_method": {"known_error": "This sort of defect wasn't checked systematically, but donors' levels deeper than 0.1 eV were 0.4 eV from measured ones on average, and anion vacancies' 0.6 eV; formation energies were 0.5 eV off for Schottky and Frenkel pairs, nearly all in halides, and a like calculation of neutral oxygen vacancies was 0.8 eV off."}}, "run_times": {"this_property": ["Our DFT code, r²SCAN single point (12 atoms, 4×4×4 k-mesh): 4 s on 4 vCPUs (AMD EPYC 9R45).", "Our DFT code, HSE06 single point with band energies (12 atoms, 36 k-points, bands at 4 k-points): 48 s on 16 vCPUs (AMD EPYC).", "Our DFT code, r²SCAN single point with band energies (12 atoms, 5×5×5 k-mesh, bands at 4 k-points): 12 s on 4 vCPUs (AMD EPYC).", "Our DFT code, r²SCAN DFPT Γ-point phonons, permittivity and Born charges with their ground state (12 atoms, 4×4×4 k-mesh, further k-points of its own for the field's response): 31 s on 16 vCPUs (AMD EPYC).", "pydefect, finite-size charge corrections, 12 runs: 2 to 4 s each on 4 vCPUs, summing to 28 s.", "Its runs, timed or not, include those on the perfect crystal, and any on an element, but not those behind its hull of competing phases."]}}